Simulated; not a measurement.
{"formula": "CaNiGe", "space_group": "C2/m", "property": "band gap", "method": {"name": "HSE06, without phonons or spin–orbit coupling", "program": "dft", "known_error": "In our tests HSE06 closed several narrow gaps, of up to 0.3 eV, and an optical one of 0.75 eV. A zero can also be false where the real crystal has a lower symmetry."}, "values": {"band_gap_eV": 0.0}, "structure": {"cell": {"a": 11.152, "b": 4.106, "c": 5.364, "beta": 103.74}, "sites": [["Ca", "4i", 0.1097, 0, 0.3089], ["Ni", "4i", 0.2025, 0, 0.8717], ["Ge", "4i", 0.3868, 0, 0.1987]], "relaxed_in": "r²SCAN", "starting_structure": "a calculated one from the Alexandria database"}, "ground_state": {"method": "r²SCAN", "program": "dft", "energy_above_hull_meV_per_atom": 21, "band_gap_eV": 0.0, "magnetic_order": "none"}, "notes_on_the_results": {"notes": ["The remaining notes are on the crystal's structure and ground state.", "The crystal lies 21 meV per atom above another structure of this formula, one from Alexandria in space group P2_1/c."]}, "run_times": {"this_property": ["HSE06 single point with band energies (6 atoms, 135 k-points, bands at 11 k-points): 16 s on 16 vCPUs (AMD EPYC)."]}}